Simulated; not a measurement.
{"formula": "ZrAl8C7", "space_group": "R-3m", "property": "dilute substitutional solute", "of": {"solute": "Sb"}, "method": {"name": "r²SCAN supercell, relaxed in a fixed cell and corrected for its strain", "program": "dft", "known_error": "In pure non-magnetic metals, plain r²SCAN missed 22 measured heats of solution by 0.13 eV on average and up to 0.5, 32 changes of volume by 0.6 Å³ and up to 3.8, with transition metals' the worst, and 18 bindings with a vacancy by 0.07 eV and up to 0.2, and all three heats at saturation were 0.3 to 0.7 eV too high; no compound was checked."}, "notes": ["An element's sites are numbered in the order in which the structure lists them."], "caution": "Some of these results are doubtful; see the notes after them.", "values": {"replaces": "Al", "site": ["Al", "6c", 0, 0, 0.4438], "heat_of_solution_from_its_element_eV": 2.23, "chemical_potential_of_the_replaced_atom_for_that_heat_from_its_element_eV": -0.39, "heat_of_solution_at_saturation_eV": 2.39, "change_of_volume_Å3_per_solute_atom": 5.4}, "structure": {"cell": {"a": 3.343, "c": 57.826}, "sites": [["Zr", "3a", 0, 0, 0], ["Al", "6c", 0, 0, 0.1839], ["Al", "6c", 0, 0, 0.2544], ["Al", "6c", 0, 0, 0.3733], ["Al", "6c", 0, 0, 0.4438], ["C", "3b", 0, 0, 0.5], ["C", "6c", 0, 0, 0.217], ["C", "6c", 0, 0, 0.3095], ["C", "6c", 0, 0, 0.4066]], "relaxed_in": "r²SCAN", "starting_structure": "a calculated one from the Materials Cloud three-dimensional crystals database, as copied in the data set Massive Atomic Diversity"}, "ground_state": {"method": "r²SCAN", "program": "dft", "energy_above_hull_meV_per_atom": 11, "magnetic_order": "none"}, "notes_on_the_results": {"notes": ["One atom of Sb took the place of one of Al or C or Zr in a supercell of 112 atoms that repeats every 8.8 Å, and the atoms were relaxed in the fixed cell. Each of nine unlike sites was calculated.", "Its heat of solution on Al4 is 2.23 eV, counted from rhombohedral Sb (space group R-3m). That is for the growth of the host that favours the solute most, with a chemical potential, counted from the element at 0 K, of −0.39 eV for Al, in equilibrium with elemental C and solid Al₄C₃ from the Materials Project. The heat would be 2.38 eV on Al2, 2.76 eV on Al3, 2.78 eV on C1, 3.33 eV on C3, 3.70 eV on Al1, 4.06 eV on Zr, 4.80 eV on C2 and 5.16 eV on C4, in the growth that favours each. At saturation the heat on Al4 is 2.39 eV, with chemical potentials, counted from the elements at 0 K, of −0.15 eV for Sb and −0.39 eV for Al, in equilibrium with elemental C, solid Al₄C₃ from the Materials Project and solid AlSb from the Materials Project. The higher the heat at saturation, the less dissolves.", "With the Sb on Al4, relaxing moves the nearest atoms: 4 C by 0.07 Å outwards on average. The Sb ends 0.02 Å off the site, and as nearest neighbours has 4 C at 2.05 to 2.17 Å. By the cell's stress and the host's bulk modulus, each atom of Sb would swell the crystal by 5.4 Å³, or 46% of a mean atom's volume. This state has no moments, and no run started with one on the solute.", "On Al2 the Sb would change the volume by +4.9 Å³, and has 4 C at 2.04 to 2.24 Å. On Al3 it would change the volume by +4.9 Å³, and has 4 C at 2.03 to 2.16 Å. On C1 it would change the volume by +22.2 Å³, and has 6 Al at 2.54 Å. On C3 it would change the volume by +20.7 Å³, and has 4 Al at 2.51 to 2.82 Å and 3 Zr at 2.75 Å. On Zr it would change the volume by +2.1 Å³, and has 6 C at 2.37 Å.", "No site between the atoms was calculated. Each cell was relaxed again after the Sb had been pushed 0.3 Å off its place, so that no symmetry could hold it. That gained no more than 0.02 eV. A lower form may still have been missed. Zero-point motion and the entropy of vibrations are left out.", "Only the neutral solute was calculated. The host's bands only touch or overlap slightly, so the real crystal may have a gap, and a charged solute may then cost less.", "The remaining notes are on the crystal's structure and ground state.", "The ground state's bands, in r²SCAN, touch or overlap only slightly, and that functional can close a real gap."]}, "run_times": {"this_property": ["Choice of a supercell, 2 runs: 2 to 3 s each on 16 vCPUs (AMD EPYC).", "r²SCAN single point (16 atoms, 980 k-points): 46 s on 16 vCPUs (AMD EPYC).", "r²SCAN single point, 20 runs: from 35 s (16 atoms, 980 k-points) to 5.1 min (112 atoms, 140 k-points) on 16 vCPUs (AMD EPYC), summing to 50 min.", "r²SCAN relaxation in a fixed cell, 27 runs (112 atoms, 18 k-points): from 32 s (5 steps) to 76 s (6 steps) on 16 vCPUs, summing to 28 min.", "Together these used 21 vCPU-hours.", "Its runs, timed or not, include those on the perfect crystal, but not any shared ones behind its elements' energies and its competing phases."]}}